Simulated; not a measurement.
{"formula": "Y3Sc3NiTe2", "space_group": "P-62m", "property": "Bader charges", "method": {"name": "r²SCAN, with Bader's analysis of the density", "program": "our DFT code", "known_error": "In our tests on over 100 crystals, our DFT code's and VASP's mean charges of an element differed by 0.01 e in the median, and by about 0.3 e at most, in perchlorates, where our DFT code's match a calculation with all the electrons."}, "notes": ["A Bader charge is not an oxidation state: in a salt it's usually smaller, and in an alloy it also counts how the atoms share the space.", "Our own script averages the atoms' charges, and gives any maximum of the density on a bond between two like atoms of a non-metal or metalloid to those atoms.", "Electrons between the atoms, as in an electride, count as an atom's unless the density has a maximum there.", "The values leave out spin–orbit coupling."], "caution": "The crystal's structure or ground state is in some doubt; see the notes after the results.", "structure": {"cell": {"a": 7.972, "c": 3.969}, "sites": [["Y", "3f", 0.3905, 0, 0], ["Sc", "3g", 0.7726, 0, 0.5], ["Ni", "1a", 0, 0, 0], ["Te", "2d", "1/3", "2/3", 0.5]], "relaxed_in": "r²SCAN", "starting_structure": "a calculated one from the Open Quantum Materials Database"}, "values": {"mean_charges_e": {"Y": 1.28, "Sc": 0.94, "Ni": -3.01, "Te": -1.83}, "mean_basin_volumes_Å3": {"Y": 19.3, "Sc": 16.7, "Ni": 33.8, "Te": 38.4}}, "ground_state": {"method": "r²SCAN", "program": "our DFT code", "energy_above_hull_meV_per_atom": 10, "magnetic_order": "ferromagnetic", "kind_of_order_is_decided_in_this_method": false}, "notes_on_the_results": {"notes": ["The remaining notes are on the crystal's structure and ground state.", "The magnetic order is undecided, since the lowest states are too close to rank with confidence. DFT often gives a metal weak moments that the real one lacks, so this one's may not be real."]}, "run_times": {"this_property": ["Our DFT code, r²SCAN single point with Bader charges (9 atoms, 637 k-points, spin-polarised): 53 s on 16 vCPUs (AMD EPYC)."]}}